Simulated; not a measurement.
{"formula": "CsTi2(PO3F)2(PO4)F2", "space_group": "P2/c", "property": "electric field gradients and quadrupole couplings", "method": {"name": "r²SCAN", "program": "dft", "known_error": "In our tests on 74 crystals, 83 quadrupole couplings of various elements lay typically 10% from the measured ones, and within 25% four times in five, though small ones can be far off."}, "notes": ["The gradients are for atoms at rest. Vzz is the tensor's principal value of largest size. A coupling is the size of eQVzz/h, for the isotope's tabulated quadrupole moment Q (Stone, IAEA, INDC(NDS)-0833, 2021). A site's number counts its element's sites in the structure's order.", "The remaining notes are on the crystal's structure and ground state.", "In a wide-gap oxide of Ti, V, Nb, Ta, Mo or W, the gap in r²SCAN is typically 0 to 15% below the measured edge of absorption, by our tests."], "caution": "Some of these results are doubtful; see the notes after them.", "values": {"sites": {"Cs": {"Vzz_1e21_V_per_m2": -4.65, "asymmetry": 0.15, "isotope": "133Cs", "quadrupole_coupling_size_MHz": 0.385, "highest_NQR_line_MHz": 0.082}, "Ti": {"Vzz_1e21_V_per_m2": -0.75, "asymmetry": 0.88, "Vzz_axis": "at 15° to its shortest bond (to F)", "isotope": "49Ti", "quadrupole_coupling_size_MHz": 4.48, "highest_NQR_line_MHz": 0.881}, "P1": {"Vzz_1e21_V_per_m2": 0.59, "asymmetry": 0.76}, "P2": {"Vzz_1e21_V_per_m2": 5.98, "asymmetry": 0.07}, "O1": {"Vzz_1e21_V_per_m2": 9.49, "asymmetry": 0.13, "isotope": "17O", "quadrupole_coupling_size_MHz": 5.87, "highest_NQR_line_MHz": 1.76}, "O2": {"Vzz_1e21_V_per_m2": 9.9, "asymmetry": 0.06, "isotope": "17O", "quadrupole_coupling_size_MHz": 6.13, "highest_NQR_line_MHz": 1.84}, "O3": {"Vzz_1e21_V_per_m2": 9.58, "asymmetry": 0.07, "isotope": "17O", "quadrupole_coupling_size_MHz": 5.93, "highest_NQR_line_MHz": 1.78}, "O4": {"Vzz_1e21_V_per_m2": 9.28, "asymmetry": 0.14, "isotope": "17O", "quadrupole_coupling_size_MHz": 5.75, "highest_NQR_line_MHz": 1.72}, "O5": {"Vzz_1e21_V_per_m2": 9.56, "asymmetry": 0.08, "isotope": "17O", "quadrupole_coupling_size_MHz": 5.92, "highest_NQR_line_MHz": 1.77}, "F1": {"Vzz_1e21_V_per_m2": 4.78, "asymmetry": 0.23}, "F2": {"Vzz_1e21_V_per_m2": 17.0, "asymmetry": 0.03}}}, "structure": {"cell": {"a": 8.579, "b": 8.425, "c": 8.795, "beta": 93.87}, "sites": [["Cs", "2e", 0, 0.1001, 0.25], ["Ti", "4g", 0.3403, 0.2451, 0.9618], ["P", "2f", 0.5, 0.0404, 0.25], ["P", "4g", 0.3057, 0.3929, 0.5996], ["O", "4g", 0.2702, 0.4345, 0.0654], ["O", "4g", 0.3068, 0.3586, 0.7677], ["O", "4g", 0.4073, 0.0616, 0.8556], ["O", "4g", 0.3818, 0.1435, 0.1561], ["O", "4g", 0.4434, 0.3284, 0.5218], ["F", "4g", 0.1404, 0.1682, 0.9486], ["F", "4g", 0.1623, 0.3001, 0.5257]], "relaxed_in": "r²SCAN", "starting_structure": "a calculated one from the Materials Project"}, "ground_state": {"method": "r²SCAN", "program": "dft", "energy_above_hull_meV_per_atom": 0, "magnetic_order": "none"}, "notes_on_the_results": {"notes": ["Where the asymmetry is near 1, Vzz's sign and axis say little."]}, "run_times": {"this_property": ["r²SCAN single point with electric field gradients (40 atoms, 72 k-points): 19 s on 16 vCPUs (AMD EPYC)."]}}